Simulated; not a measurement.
{"formula": "Ba2SrZn2Ga2", "space_group": "R-3m", "property": "Bader charges", "method": {"name": "r²SCAN+rVV10, with Bader's analysis of the density", "program": "our DFT code", "known_error": "In our tests on over 100 crystals, our DFT code's and VASP's mean charges of an element differed by 0.01 e in the median, and by about 0.3 e at most, in perchlorates, where our DFT code's match a calculation with all the electrons."}, "notes": ["A Bader charge is not an oxidation state: in a salt it's usually smaller, and in an alloy it also counts how the atoms share the space.", "Our own script averages the atoms' charges, and gives any maximum of the density on a bond between two like atoms of a non-metal or metalloid to those atoms.", "The remaining notes are on the crystal's structure and ground state.", "r²SCAN+rVV10 can give a metal moments that are too large, or that the real one lacks, and can choose the wrong order."], "caution": "Some of these results are doubtful; see the notes after them.", "values": {"mean_charges_e": null}, "structure": {"cell": {"a": 4.567, "c": 37.383}, "sites": [["Ba", "6c", 0, 0, 0.1131], ["Sr", "3a", 0, 0, 0], ["Zn", "6c", 0, 0, 0.387], ["Ga", "6c", 0, 0, 0.2775]], "relaxed_in": "r²SCAN+rVV10", "starting_structure": "a calculated one from the Alexandria database"}, "ground_state": {"method": "r²SCAN+rVV10", "program": "our DFT code", "energy_above_hull_meV_per_atom": 24, "magnetic_order": "ferromagnetic", "kind_of_order_is_decided_in_this_method": false}, "notes_on_the_results": {"notes": ["A run for this analysis departs from the ground state's: a moment differs by 0.30 μB. So one of the two isn't converged, or they are in different states. For that reason its figures, which follow, don't count as the crystal's values.", "Bader charges, in e, as each element's mean: Ba +0.83, Sr +1.36, Zn −0.49 and Ga −1.00.", "The density has maxima away from the nuclei, whose 0.04 electrons per formula unit belong to no atom.", "The atoms' regions have mean volumes, in Å³, of: Ba 45.3, Sr 19.8, Zn 24.6 and Ga 31.8.", "The remaining notes are on the crystal's structure and ground state.", "The magnetic order is undecided, since no order with opposed spins was tried."]}, "run_times": {"this_property": ["Our DFT code, r²SCAN+rVV10 single point with Bader charges, 2 runs (7 atoms, 432 k-points, spin-polarised): 41 to 66 s each on 16 vCPUs (AMD EPYC)."]}}